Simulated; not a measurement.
{"formula": "Ca2GaBi2", "space_group": "Cmc2_1", "property": "electric field gradients and quadrupole couplings", "method": {"name": "r²SCAN+rVV10", "program": "dft", "known_error": "In our tests on 74 crystals, 83 quadrupole couplings of various elements lay typically 10% from the measured ones, and within 25% four times in five, though small ones can be far off."}, "notes": ["The gradients are for atoms at rest. Vzz is the tensor's principal value of largest size. A coupling is the size of eQVzz/h, for the isotope's tabulated quadrupole moment Q (Stone, IAEA, INDC(NDS)-0833, 2021, and for Bi arXiv:2503.19488). A site's number counts its element's sites in the structure's order. The gradients are calculated with harder PAW data than usual, which can change the gradients at elements other than Bi by about a tenth.", "Spin–orbit coupling is left out, which can move the gradients at and beside Bi. In our tests it moved some heavy elements' by next to nothing, and Bi's in Bi₂Se₃ by over half."], "caution": "Some of these results are doubtful; see the notes after them.", "structure": {"cell": {"a": 5.166, "b": 16.483, "c": 6.984}, "sites": [["Ca", "4a", 0, 0.0063, 0], ["Ca", "4a", 0, 0.2078, 0.2631], ["Ga", "4a", 0, 0.4001, 0.1746], ["Bi", "4a", 0, 0.1676, 0.7491], ["Bi", "4a", 0, 0.4264, 0.7607]], "relaxed_in": "r²SCAN+rVV10", "starting_structure": "a calculated one from the Alexandria database"}, "values": {"sites": {"Ca1": {"Vzz_1e21_V_per_m2": -1.34, "asymmetry": 0.72, "isotope": "43Ca", "quadrupole_coupling_size_MHz": 1.32, "highest_NQR_line_MHz": 0.267}, "Ca2": {"Vzz_1e21_V_per_m2": -0.95, "asymmetry": 0.89, "isotope": "43Ca", "quadrupole_coupling_size_MHz": 0.933, "highest_NQR_line_MHz": 0.183}, "Ga": {"Vzz_1e21_V_per_m2": -4.24, "asymmetry": 0.81, "isotope": "69Ga", "quadrupole_coupling_size_MHz": 17.6, "highest_NQR_line_MHz": 9.69}, "Bi1": {"Vzz_1e21_V_per_m2": 61.0, "asymmetry": 0.38, "Vzz_axis": "along a", "isotope": "209Bi", "quadrupole_coupling_size_MHz": 622, "highest_NQR_line_MHz": 103}, "Bi2": {"Vzz_1e21_V_per_m2": 32.2, "asymmetry": 0.78, "Vzz_axis": "at 20° to its shortest bond (to Ga)", "isotope": "209Bi", "quadrupole_coupling_size_MHz": 328, "highest_NQR_line_MHz": 52.0}}}, "ground_state": {"method": "r²SCAN+rVV10", "program": "dft", "energy_above_hull_meV_per_atom": 89, "magnetic_order": "none"}, "notes_on_the_results": {"notes": ["By Löwdin's projections, Bi1's p orbital along the axis of Vzz holds 1.02 electrons, and the two across it 1.40 each on average; Bi2's p orbital along the axis of Vzz holds 1.09 electrons, and the two across it 1.32 each on average. These counts move charge from anions to cations, so they compare only between sites with like neighbours, and to about 0.03 electron. In our tests such counts followed large changes of a gradient, but not always those of about 10%.", "At Ca1, Ca2 and Ga, a coarser mesh of k-points may change the gradient by up to a quarter, or by 0.04 × 10²¹ V/m² where it is small.", "Where the asymmetry is near 1, Vzz's sign and axis say little."]}, "run_times": {"this_property": ["r²SCAN+rVV10 single point with electric field gradients, 2 runs (10 atoms, 800 eV cutoff): 96 s (648 k-points) and 2.9 min (1,440 k-points) on 16 vCPUs (AMD EPYC).", "r²SCAN+rVV10 single point (10 atoms, 320 k-points): 26 s on 16 vCPUs (AMD EPYC).", "Together these used 79 vCPU-minutes."]}}